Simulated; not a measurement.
{"formula": "Ag2VO2(AsO4)", "space_group": "P-1", "property": "vacancy", "of": {"defect": "V vacancy", "charge": 0}, "method": {"name": "r²SCAN supercell, relaxed in a fixed cell", "program": "dft", "known_error": "In 25 pure metals the vacancy's energy was 0.3 eV from the measured one on average and up to 1.1 eV off, and five vacancies other than O's in compounds with a gap were 0.2 to 1.1 eV too low; no alloy or metallic compound was checked, and of magnetic compounds only two oxides, whose O vacancies were 0.3 and 0.9 eV too high."}, "notes": ["Only the neutral defect was calculated, though in a crystal with a gap a charged one may cost less.", "The remaining notes are on the crystal's structure and ground state.", "r²SCAN puts Cu's and Ag's filled d levels too high, so such a compound's gap is typically 0.8 to 1.5 eV too narrow, and can close."], "caution": "Some of these results are doubtful; see the notes after them.", "structure": {"cell": {"a": 6.424, "b": 6.376, "c": 7.098, "alpha": 92.69, "beta": 115.85, "gamma": 89.47}, "sites": [["Ag", "2i", 0.1098, 0.3851, 0.2106], ["Ag", "2i", 0.3136, 0.5956, 0.6514], ["V", "2i", 0.1196, 0.08, 0.7296], ["As", "2i", 0.3461, 0.8504, 0.1906], ["O", "2i", 0.0022, 0.7952, 0.4999], ["O", "2i", 0.1653, 0.9966, 0.2579], ["O", "2i", 0.2103, 0.2685, 0.9083], ["O", "2i", 0.2259, 0.8114, 0.926], ["O", "2i", 0.3963, 0.6191, 0.3075], ["O", "2i", 0.4075, 0.0053, 0.7201]], "relaxed_in": "r²SCAN", "starting_structure": "a calculated one from the Materials Project"}, "values": {"formation_energy_with_its_atom_put_in_its_element_eV": null, "element_as": null, "change_of_net_moment_muB": null}, "ground_state": {"method": "r²SCAN", "program": "dft", "energy_above_hull_meV_per_atom": 1, "magnetic_order": "none"}, "notes_on_the_results": {"notes": ["Those differ slightly, which adds to the error of any difference between the runs, and can by itself fail a check.", "Its energy isn't settled. Of the 78 atoms over 5.1 Å away, it moves 8 by more than the 0.5 Å that is allowed. The largest such move is Ag's 0.94 Å, so the supercell may be too small for it, or the crystal unstable. In a supercell of 120 atoms that repeats every 12.8 Å, the calculation gave 10.52 eV for the vacancy, against bcc V (space group Im-3m). The cell's net moment changed by 1.00 μB. A lone vacancy's energy in this crystal may be very different, so nothing here counts as a value. A learned potential (PET-OMat) gave DFT its first guess. Ten further starting structures for DFT had a new bond or two between the vacancy's anions, or one anion moved into the empty site. Those gave no clearly lower form.", "The remaining notes are on the crystal's structure and ground state.", "The crystal's relaxation moved far from the starting structure."]}, "run_times": {"this_property": ["The learned potential PET-OMat, relaxations of a supercell with a vacancy (119 atoms, 1 defect position): 7.3 min on 16 vCPUs (AMD EPYC).", "r²SCAN relaxation in a fixed cell, 27 runs (8 k-points): from 3.5 min (120 atoms, 13 steps) to 15 min (119 atoms, spin-polarised, 22 steps) on 16 vCPUs (AMD EPYC), summing to 2.8 h.", "r²SCAN single point, 29 runs: from 69 s to 4.3 min (both of those: 119 atoms, 8 k-points, spin-polarised) on 16 vCPUs (AMD EPYC), summing to 69 min.", "r²SCAN single point, 2 runs (20 atoms): 9 s (48 k-points) and 26 s (72 k-points) on 4 vCPUs.", "r²SCAN single point, 8 runs (119 atoms, 8 k-points, spin-polarised): 9.3 to 13 min each on 16 vCPUs (AMD EPYC), summing to 89 min.", "Together these used 89 vCPU-hours.", "Its runs, timed or not, include those on the perfect crystal, but not any shared ones behind its element's energy."]}}